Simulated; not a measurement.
{"formula": "Y3Ni8Ag", "space_group": "R3m", "property": "electric field gradients and quadrupole couplings", "method": {"name": "r²SCAN", "program": "our DFT code", "known_error": "In our tests on 74 crystals, none a known magnet or with a U, 83 quadrupole couplings lay typically 10% from the measured ones, but small ones can be far off, and in four salts with nearly degenerate d orbitals Fe's Mössbauer splittings were mostly 1.6 to 3 times too large."}, "notes": ["The gradients are for atoms at rest. Vzz is the tensor's principal value of largest size. A coupling is the size of eQVzz/h, for the isotope's tabulated quadrupole moment Q (Stone, IAEA, INDC(NDS)-0833, 2021). A site's number counts its element's sites in the structure's order.", "The gradient at Ni1, Ni2, Ni3 and Ni4 is less sure than the known error says. In our repeats of gradients over 0.3 × 10²¹ V/m² that passed our other checks, our DFT code's and VASP's sizes differed by over a quarter at 17 of 48 sites of Ni and 12 of 44 of Ir, against 4% of all others.", "The gradients are those of the magnetic state, whose order, uneven filling of the orbitals or slight distortion can give a site a gradient or an asymmetry that the structure's symmetry forbids. Where it makes a site's atoms differ, the largest is given. An NQR line leaves out the hyperfine field of that order, which would split it."], "caution": "Some of these results are doubtful; see the notes after them.", "structure": {"cell": {"a": 4.962, "c": 24.445}, "sites": [["Y", "3a", 0, 0, 0], ["Y", "3a", 0, 0, 0.1297], ["Y", "3a", 0, 0, 0.5152], ["Ni", "3a", 0, 0, 0.3188], ["Ni", "3a", 0, 0, 0.819], ["Ni", "9b", 0.1675, 0.8325, 0.4022], ["Ni", "9b", 0.1687, 0.8313, 0.9024], ["Ag", "3a", 0, 0, 0.6352]], "relaxed_in": "r²SCAN", "starting_structure": "a calculated one from the Alexandria database"}, "values": {"sites": {"Y1": {"Vzz_1e21_V_per_m2": 4.01, "asymmetry": 0.0}, "Y2": {"Vzz_1e21_V_per_m2": -0.06, "asymmetry": 0.0}, "Y3": {"Vzz_1e21_V_per_m2": -1.34, "asymmetry": 0.0}, "Ni1": {"Vzz_1e21_V_per_m2": -0.49, "asymmetry": 0.0, "Vzz_axis": "along c", "isotope": "61Ni", "quadrupole_coupling_size_MHz": 1.92, "highest_NQR_line_MHz": 0.958}, "Ni2": {"Vzz_1e21_V_per_m2": -3.47, "asymmetry": 0.0, "Vzz_axis": "along c", "isotope": "61Ni", "quadrupole_coupling_size_MHz": 13.6, "highest_NQR_line_MHz": 6.79}, "Ni3": {"Vzz_1e21_V_per_m2": -2.87, "asymmetry": 0.95, "Vzz_axis": "at 37° to its shortest bond (to Ni)", "isotope": "61Ni", "quadrupole_coupling_size_MHz": 11.2, "highest_NQR_line_MHz": 6.4}, "Ni4": {"Vzz_1e21_V_per_m2": -2.7, "asymmetry": 0.8, "Vzz_axis": "at 34° to its shortest bond (to Ni)", "isotope": "61Ni", "quadrupole_coupling_size_MHz": 10.6, "highest_NQR_line_MHz": 5.83}, "Ag": {"Vzz_1e21_V_per_m2": -0.27, "asymmetry": 0.0}}}, "ground_state": {"method": "r²SCAN", "program": "our DFT code", "energy_above_hull_meV_per_atom": 18, "magnetic_order": "ferromagnetic", "kind_of_order_is_decided_in_this_method": false}, "notes_on_the_results": {"notes": ["At Ni1, a coarser mesh of k-points changes the gradient by 5%.", "By Löwdin's projections, Ni2's d orbitals hold 8.86 electrons, and dxy + dx²−y² − (dxz + dyz)/2 − dz² is +0.09, with z along the axis of Vzz; Ni3's d orbitals hold 8.88 electrons, and dxy + dx²−y² − (dxz + dyz)/2 − dz² is +0.09, with z along the axis of Vzz; Ni4's d orbitals hold 8.87 electrons, and dxy + dx²−y² − (dxz + dyz)/2 − dz² is +0.10, with z along the axis of Vzz. These counts move charge from anions to cations, so they compare only between sites with like neighbours, and to about 0.03 electron. A positive imbalance makes Vzz more positive, but uneven p orbitals, which aren't counted, often outweigh it.", "At Y1, Y2, Y3 and Ag, a coarser mesh of k-points may change the gradient by up to a quarter, or by 0.04 × 10²¹ V/m² where it is small.", "Where the asymmetry is near 1, Vzz's sign and axis say little.", "The remaining notes are on the crystal's structure and ground state.", "The magnetic order is undecided, since the lowest states are too close to rank with confidence. DFT often gives a metal weak moments that the real one lacks, so this one's may not be real."]}, "run_times": {"this_property": ["Our DFT code, r²SCAN single point with electric field gradients, 2 runs (12 atoms, spin-polarised): 65 s (500 k-points) and 1.9 min (1,323 k-points) on 16 vCPUs (AMD EPYC).", "Our DFT code, r²SCAN single point (12 atoms, 500 k-points, spin-polarised): 75 s on 16 vCPUs (AMD EPYC).", "Together these used 68 vCPU-minutes."]}}